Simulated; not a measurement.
{"formula": "Hf3FeC", "space_group": "Cmcm", "property": "Bader charges", "method": {"name": "r²SCAN, with Bader's analysis of the density", "program": "our DFT code", "known_error": "In our tests on over 100 crystals, our DFT code's and VASP's mean charges of an element differed by 0.01 e in the median, and by about 0.3 e at most, in perchlorates, where our DFT code's match a calculation with all the electrons."}, "notes": ["Sites are numbered by element in the order of the structure's list, and are given only where an element's atoms differ by 0.05 e or more.", "A Bader charge is not an oxidation state: in a salt it's usually smaller, and in an alloy it also counts how the atoms share the space.", "Our own script averages the atoms' charges, and gives any maximum of the density on a bond between two like atoms of a non-metal or metalloid to those atoms.", "Electrons between the atoms, as in an electride, count as an atom's unless the density has a maximum there.", "The values leave out spin–orbit coupling.", "The remaining notes are on the crystal's structure and ground state.", "r²SCAN puts the magnetic metals Cr, Fe and Co too low in energy beside many of their compounds, so one that has been made can seem unstable, most of all where that element is among its competing phases.", "r²SCAN can give a metal moments that are too large, or that the real one lacks, and can choose the wrong order."], "values": {"mean_charges_e": {"Hf": 1.33, "Fe": -1.75, "C": -2.24}, "charges_of_unlike_sites_e": {"Hf1": 1.23, "Hf2": 1.38}, "mean_basin_volumes_Å3": {"Hf": 15.3, "Fe": 22.1, "C": 13.9}}, "structure": {"cell": {"a": 3.277, "b": 11.444, "c": 8.752}, "sites": [["Hf", "4c", 0, 0.0588, 0.25], ["Hf", "8f", 0, 0.3686, 0.0574], ["Fe", "4c", 0, 0.7422, 0.25], ["C", "4a", 0, 0, 0]], "relaxed_in": "r²SCAN", "starting_structure": "a calculated one from the Open Quantum Materials Database"}, "ground_state": {"method": "r²SCAN", "program": "our DFT code", "energy_above_hull_meV_per_atom": 112, "magnetic_order": "antiferromagnetic"}, "run_times": {"this_property": ["Our DFT code, r²SCAN single point with Bader charges (10 atoms, 600 k-points, spin-polarised): 1.8 min on 16 vCPUs (Intel Xeon)."]}}